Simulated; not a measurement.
{"material": "Pm-3m BaZrO₃(100), distorted by relaxation, on Fm-3m Pd(100)", "what": "A dielectric film's permittivity, and the inverse capacitance of its ideal interface, calculated in r²SCAN+rVV10", "check_against_measurements": "The interface capacitance from this method failed its check against measurements, so it is only an ideal, abrupt interface's and shouldn't be taken for a real device's. On six measured capacitors it did worse than guessing, being about 60 m²/F too low for two of amorphous Al₂O₃, for which sapphire stood in, and from 7 too low to 9 too high for the others. The permittivities were far better than guessing, but also missed the bars that were set beforehand: the static one through a few crystals with soft modes, and the electronic one narrowly.", "cell": {"method": "Both lattices are from r²SCAN+rVV10 in VASP, and the electrode is strained to fit the film. This is the pair's smallest fit, whose faces needn't be those that would grow. The learned potential PET-MAD, with D3's dispersion, relaxed 32 placings and chose the endings and how the two lie. r²SCAN+rVV10 in our DFT code then relaxed the stack to 0.01 eV/Å, within any symmetry that it nearly had, and with the electrode's last 3 Å held where that potential left it. The DFT runs have no spin. It wasn't searched for unstable modes, and nothing tests whether the two would react.", "film": {"bulk_lattice_lengths_A": [4.195, 4.195, 4.195], "atoms": 60, "thickness_between_outer_atoms_A": 23.0, "plane_at_the_interface_before_relaxing": "2 Zr and 4 O"}, "electrode": {"bulk_lattice_lengths_A": [3.897, 3.897, 3.897], "atoms": 25, "thickness_between_outer_atoms_A": 8.3, "plane_at_the_interface_before_relaxing": "5 Pd", "strain_in_the_plane": "−3.7% and −3.7%"}, "shortest_distance_across": "2.30 Å, from the electrode's Pd to the film's O"}, "warnings": ["Some of these results are doubtful; see the notes after them."], "definitions": "The permittivity is along the film's normal. For a film of thickness t, 1/C per area is t/(ε ε₀) plus this one interface's inverse capacitance, and a capacitor's other interface adds its own. t counts from where the film would begin if all its atoms had the density of its middle, and each Å by which that plane is moved into the film adds 11.29/ε m²/F. A negative value only means that the film acts thinner than t. The added oxide thickness is the same quantity in Å of SiO₂. The electrode's imperfect screening is included. A small part of that, the Fermi level's rise within its bands, was worked out from its levels outside the program. Here t counts from 0.88 Å above the electrode's highest atom. Our DFT code's own output counts t from the input's dielectric_boundary, midway between the two sides, and lacks that small part, so it prints another value.", "with_relaxed_ions": {"method": "r²SCAN+rVV10, on 5×5 k-points with 0.15 eV of Gaussian smearing. A charged sheet over the film draws in 3×10¹² electrons per cm², and the values come from a straight line through the potential's change in the film. The ions relax in its field, at 0 K, with the film free along its normal and in shear but clamped in its plane. Constant forces cancel those that the first relaxation left.", "program": "Our DFT code (PAW, 500 eV)", "known_error": "The permittivity was a median of 4% from measurements at room temperature, on 39 crystals, but four of the five measured above 30 came out 18 to 110% too high. The inverse capacitance failed its check, and in trials on about 40 stacks a thicker film, a tighter relaxation or an electrode's finer k-mesh moved it by up to 0.8 m²/F, but for one that then fell into another structure. Along one direction, this crystal's permittivity was 37% too high in a stack and 42% in the bulk.", "warnings": ["Some of these results are doubtful; see the notes after them."], "why_null": "The film is too thin or uneven for one permittivity, which varies by 5% in its middle.", "errors_from_the_lines_bend_and_any_leak_alone": {"permittivity": 2.0, "inverse_capacitance_m2_per_F": 0.2}, "static_permittivity": null, "inverse_interface_capacitance_m2_per_F": 0.3, "added_oxide_thickness_A": 0.1, "notes_on_the_results": {"warnings": ["The gate stack's results may be inaccurate because the permittivity varies by 4.9% near the middle of the film. Use a thicker film of one material.", "So high a permittivity rests on a soft mode, and is very sensitive to the lattice and the temperature."]}}, "with_frozen_ions": {"method": "r²SCAN+rVV10, on 5×5 k-points with 0.15 eV of Gaussian smearing. A charged sheet over the film draws in 3×10¹² electrons per cm², and the values come from a straight line through the potential's change in the film. The ions are frozen.", "program": "Our DFT code (PAW, 500 eV)", "known_error": "The permittivity was 5% too high on average, against 36 measured crystals. This inverse capacitance wasn't compared with measurements. A k-mesh twice as fine moved it by up to 0.3 m²/F on ten electrodes. VASP repeated it within 0.5 on five of the six stacks that had a value in both codes.", "errors_from_the_lines_bend_and_any_leak_alone": {"permittivity": 0.01, "inverse_capacitance_m2_per_F": 0.09}, "electronic_permittivity": 4.52, "inverse_interface_capacitance_m2_per_F": -1.8, "added_oxide_thickness_A": -0.6}, "bulk_crystal": {"method": "The dielectric response of the film's bulk crystal in r²SCAN+rVV10, along the film's normal, at 0 K and in a fixed cell", "program": "our DFT code", "known_error": "Against measurements, the electronic value was 5% too high on average (41 crystals). The static one was a median of 5% off (43), but up to 60% too high where a mode is soft, and over three times too high in rutile.", "pressure_at_this_lattice_GPa": -0.2, "static_permittivity": 50.1, "electronic_permittivity": 4.51}, "structure": {"about": "As relaxed above. The first 60 atoms are the film's.", "cell_in_the_plane_A": [[4.195, 4.195], [-4.195, 4.195]], "symbols": "Ba O Zr O O Ba O Zr O O Ba O Zr O O Ba O Zr O O Ba O Zr O O Ba O Zr O O Ba O Zr O O Ba O Zr O O Ba O Zr O O Ba O Zr O O Ba O Zr O O Ba O Zr O O Pd Pd Pd Pd Pd Pd Pd Pd Pd Pd Pd Pd Pd Pd Pd Pd Pd Pd Pd Pd Pd Pd Pd Pd Pd", "positions_A": "-4.20 4.20 39.38; 2.10 2.10 39.51; -2.10 6.29 37.47; 0.00 1.88 37.44; -1.88 4.20 37.44; 0.00 8.39 35.29; -2.10 6.29 35.32; 2.10 2.10 33.23; 0.00 2.20 33.22; -2.20 4.20 33.22; 0.00 0.00 31.12; 2.10 2.10 31.13; 2.10 2.10 29.03; 0.00 2.01 29.03; -2.01 4.20 29.03; 0.00 0.00 26.93; 2.10 2.10 26.94; 2.10 2.10 24.84; 0.00 2.18 24.84; -2.18 4.20 24.84; 0.00 0.00 22.74; 2.10 2.10 22.74; 2.10 2.10 20.66; 0.00 2.00 20.65; -2.00 4.20 20.65; 0.00 0.00 18.54; -2.10 6.29 18.54; 2.10 2.10 16.49; 0.00 2.38 16.53; -2.38 4.20 16.53; 0.00 4.20 39.38; 2.10 6.29 39.51; -2.10 2.10 37.47; 0.00 6.51 37.44; 1.88 4.20 37.44; 0.00 4.20 35.29; 2.10 6.29 35.32; 2.10 6.29 33.23; 0.00 6.19 33.22; 2.20 4.20 33.22; 0.00 4.20 31.12; 2.10 6.29 31.13; 2.10 6.29 29.03; 0.00 6.38 29.03; 2.01 4.20 29.03; 0.00 4.20 26.93; 2.10 6.29 26.93; 2.10 6.29 24.84; 0.00 6.21 24.84; 2.18 4.20 24.84; 0.00 4.20 22.74; 2.10 6.29 22.74; -2.10 2.10 20.65; 0.00 6.39 20.65; 2.00 4.20 20.65; 0.00 4.20 18.54; 2.10 6.29 18.54; -2.10 2.10 16.48; 0.00 6.01 16.53; 2.38 4.20 16.53; -2.94 3.78 6.00; -2.10 2.10 8.04; -2.93 3.77 10.08; -2.10 2.10 12.25; -2.90 3.84 14.32; -0.42 2.94 6.00; 0.42 1.26 8.04; -0.43 2.93 10.08; 0.36 1.25 12.13; -0.36 2.90 14.32; 0.42 5.45 6.00; 1.26 3.78 8.04; 0.42 5.46 10.08; 1.25 3.84 12.13; 0.36 5.49 14.32; 2.94 4.62 6.00; -0.42 7.13 8.04; 2.93 4.62 10.08; -0.36 7.14 12.13; 2.90 4.55 14.32; 2.10 2.10 6.00; -1.26 4.62 8.04; 2.10 2.10 10.11; -1.25 4.56 12.13; 2.10 2.10 13.89"}, "notes_on_the_results": {"warnings": ["In the film's middle, bonds have changed by 0.04 Å rms and the spacing by −0.1%. So it is no longer quite the named crystal."]}, "run_times": ["structure search with the learned potential PET-MAD and D3 (85 atoms): 254 s on 16 vCPUs (AMD EPYC).", "r²SCAN+rVV10 relaxation of the stack in our DFT code (85 atoms): 164 s on 16 vCPUs (AMD EPYC).", "r²SCAN+rVV10 gating of the stack with frozen ions in our DFT code (85 atoms): 193 s on 16 vCPUs (AMD EPYC).", "r²SCAN+rVV10 gating of the stack with relaxed ions in our DFT code (85 atoms): 947 s on 16 vCPUs (AMD EPYC).", "r²SCAN+rVV10 dielectric response of the bulk crystal in our DFT code (5 atoms): 16 s on 16 vCPUs (AMD EPYC)."]}